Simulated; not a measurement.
{"formula": "K6AuCl5", "space_group": "C2/m", "property": "Bader charges", "method": {"name": "r²SCAN+rVV10, with Bader's analysis of the density", "program": "our DFT code", "known_error": "In our tests on over 100 crystals, our DFT code's and VASP's mean charges of an element differed by 0.01 e in the median, and by about 0.3 e at most, in perchlorates, where our DFT code's match a calculation with all the electrons."}, "notes": ["A Bader charge is not an oxidation state: in a salt it's usually smaller, and in an alloy it also counts how the atoms share the space.", "Our own script averages the atoms' charges, and gives any maximum of the density on a bond between two like atoms of a non-metal or metalloid to those atoms.", "The values leave out spin–orbit coupling.", "The remaining notes are on the crystal's structure and ground state.", "In our tests on compounds of Rh, Ir, Pd, Pt or Au with oxygen or a halogen, the gap in r²SCAN+rVV10 was typically 30 to 50% narrower than HSE06's, which may itself be too wide.", "With spin–orbit coupling a gap in r²SCAN+rVV10 is usually too narrow, so it needn't be nearer the real one than the gap without."], "structure": {"cell": {"a": 7.711, "b": 13.349, "c": 7.708, "beta": 109.51}, "sites": [["K", "4i", 0.2579, 0, 0.7447], ["K", "8j", 0.2434, 0.3284, 0.7453], ["Au", "2a", 0, 0, 0], ["Cl", "2d", 0, 0.5, 0.5], ["Cl", "4g", 0, 0.3331, 0], ["Cl", "4h", 0, 0.1643, 0.5]], "relaxed_in": "r²SCAN+rVV10", "starting_structure": "a calculated one from the Alexandria database"}, "values": {"mean_charges_e": {"K": 0.84, "Au": -0.78, "Cl": -0.85}, "mean_basin_volumes_Å3": {"K": 21.3, "Au": 48.4, "Cl": 39.4}}, "ground_state": {"method": "r²SCAN+rVV10", "program": "our DFT code", "energy_above_hull_meV_per_atom": 30, "magnetic_order": "none"}, "run_times": {"this_property": ["Our DFT code, r²SCAN+rVV10 single point with Bader charges (12 atoms, 96 k-points): 12 s on 16 vCPUs (Intel Xeon)."]}}